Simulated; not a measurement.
{"formula": "TlPaOS2", "space_group": "P4/mmm", "property": "orbital make-up of the electronic states", "method": {"name": "r²SCAN, with Löwdin's projections of the states", "program": "our DFT code", "known_error": "In our tests on 61 crystals, our DFT code and VASP agreed within 0.05 eV on a centre and 1 point on a share nine times in ten, but another choice of orbitals often changes a share by 10 to 60% of itself, and typically moves a centre by 0.1 eV, or by 0.3 for an early metal's d and 0.7 for a metal's p."}, "notes": ["Our DFT code projects the states on free atoms' orbitals, made orthogonal by Löwdin's method, and our own script averages over energy, so counts and shares are approximate.", "A shell's centre is the mean energy of the middle 80% of its filled states, over all its element's atoms, and its marks are the means around their 10% and 90% points. Its count includes its share of the bonds, so a formally empty shell has one too.", "Energies are from the valence-band top, and states are counted down to −12 eV, or −17 for Tl 6s. A shell may have gaps between its marks, so its centre is a mean and needn't be a level. Weight in a distant band can pull a mark far out, and the centre too.", "In reality the 5f states of Pa are much changed by spin–orbit coupling and by correlation, which are left out, so their figures are only a rough guide.", "The shares of the highest filled and the lowest empty state are means over any states that are degenerate with them. Those within 0.3 eV can differ, since a flatter band nearby can outweigh that state.", "The rest of the states lies in shells that aren't named, such as most elements' outer s, or in no orbital, as between the atoms. Most metals' empty p shells aren't projected on, so their neighbours' counts and shares take in part of that weight.", "The d shell of Pa is wide enough to take in part of the neighbours' states, so its weight in the filled states can be too high.", "These states are calculated without spin–orbit coupling, which would split Tl 6p.", "The remaining notes are on the crystal's structure and ground state.", "Few compounds of Pa have been made, so a missing competing phase is likelier than usual.", "The gap in r²SCAN is typically 20 to 30% too narrow, by our tests.", "With spin–orbit coupling a gap in r²SCAN is usually too narrow, so it needn't be nearer the real one than the gap without."], "caution": "Some of these results are doubtful; see the notes after them.", "structure": {"cell": {"a": 5.363, "c": 4.183}, "sites": [["Tl", "1a", 0, 0, 0], ["Pa", "1d", 0.5, 0.5, 0.5], ["O", "1c", 0.5, 0.5, 0], ["S", "2e", 0, 0.5, 0.5]], "relaxed_in": "r²SCAN", "starting_structure": "a calculated one from the Alexandria database"}, "values": {"filled_shells": {"Tl 6s": {"electrons_per_atom": 1.9, "centre_eV": -3.57, "lower_mark_eV": -5.1, "upper_mark_eV": -0.4}, "Tl 6p": {"electrons_per_atom": 0.8, "centre_eV": -3.22, "lower_mark_eV": -11.3, "upper_mark_eV": -0.9}, "Pa 6d": {"electrons_per_atom": 2.2, "centre_eV": -4.34, "lower_mark_eV": -11.3, "upper_mark_eV": -1.4}, "Pa 5f": {"electrons_per_atom": 1.6, "centre_eV": -2.29, "lower_mark_eV": -4.2, "upper_mark_eV": -0.8}, "O 2p": {"electrons_per_atom": 4.4, "centre_eV": -3.84, "lower_mark_eV": -5.2, "upper_mark_eV": -2.4}, "S 3p": {"electrons_per_atom": 4.5, "centre_eV": -1.62, "lower_mark_eV": -3.6, "upper_mark_eV": -0.5}}, "shares_within_0.3_eV_of_the_valence_band_top_percent": {"S 3p": 72, "Tl 6s": 17, "Pa 5f": 7, "Pa 6d": 2, "Tl 6p": 1, "O 2p": 1, "the rest": 1}, "shares_within_0.3_eV_of_the_conduction_band_bottom_percent": {"Pa 5f": 95, "Tl 6p": 2, "Pa 6d": 1, "S 3p": 1, "the rest": 1}, "shares_of_the_highest_filled_state_percent": {"S 3p": 100}, "shares_of_the_lowest_empty_state_percent": {"Pa 5f": 89, "Tl 6p": 10, "the rest": 1}}, "ground_state": {"method": "r²SCAN", "program": "our DFT code", "energy_above_hull_meV_per_atom": 0, "magnetic_order": "none"}, "notes_on_the_results": {"notes": ["What a shell has below the lowest energy that is counted, as in the 2s bands of N, O and F, is left out, so its count can be short. That limit may run through a band here, so the marks and centres of Tl 6p may depend on it."]}, "run_times": {"this_property": ["Our DFT code, r²SCAN single point with density of states (5 atoms, 150 k-points, 1,573-point k-mesh for the density of states): 24 s on 4 vCPUs (Intel Xeon)."]}}